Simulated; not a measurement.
{"formula": "ErMnGe", "space_group": "Pnma", "property": "relaxed structure and formation energy", "method": {"name": "r²SCAN", "program": "our DFT code", "known_error": "On magnetic metals in our tests, it missed measured formation enthalpies by 0.08 eV per atom and volumes by 2% on average. Its competing phases and elements may have used one too. Put on one zero, their energies agreed within 0.13 meV per atom in nine of ten, but about one magnetic run in fifty ended in another state."}, "notes": ["A learned potential took the relaxation's first steps, and DFT finished it. No distortion of lower symmetry was looked for, except any that an order of spins or orbitals brings, so the crystal may be unstable against one.", "The hull is built from a list of measured and predicted phases of these elements, in the same method. Most of those were relaxed by a learned potential and then loosely by DFT, which in a few left the potential's cell as it was.", "The states at the Fermi level are averaged over about 0.1 eV.", "Our list of phases has no other structure of this formula, so none was compared.", "Er is calculated as trivalent, with its 4f electrons held in the core, so their moment and levels are left out. Its PAW file is pslibrary's, regenerated with an added f projector that was set by agreement with VASP.", "Holding 4f in the core leaves false steps in formation energy from one lanthanide to the next. The energy above the hull mostly cancels these steps. A frozen 4f shell overstates the lanthanides' contraction. In our r²SCAN tests against measured cells, insulators' volumes were typically 2% too large with Pr or Nd and 1 to 2% too small with Dy to Tm, against 0.5% too large with Y, La or Lu.", "A non-collinear magnetic order, of which none was calculated, may be lower.", "r²SCAN can give a metal moments that are too large, or that the real one lacks, and can choose the wrong order.", "r²SCAN's large moments on Mn made several metals' volumes over 5% too large in our tests."], "structure": {"cell": {"a": 6.961, "b": 4.101, "c": 8.107}, "sites": [["Er", "4c", 0.0249, 0.25, 0.1814], ["Mn", "4c", 0.1418, 0.25, 0.5621], ["Ge", "4c", 0.2709, 0.25, 0.8802]], "relaxed_in": "r²SCAN", "before_relaxation": {"source": "a measured one from the Crystallography Open Database", "space_group": "Pnma", "cell": {"a": 6.979, "b": 4.079, "c": 8.091}, "sites": [["Er", "4c", 0.0276, 0.25, 0.178], ["Mn", "4c", 0.1377, 0.25, 0.5574], ["Ge", "4c", 0.269, 0.25, 0.8756]]}}, "values": {"formation_energy_eV_per_atom": -0.71, "energy_above_hull_meV_per_atom": 0, "band_gap_eV": 0.0, "states_at_fermi_level_per_eV_per_atom": 0.77, "unenhanced_sommerfeld_coefficient_mJ_per_K2_per_mol_of_atoms": 1.82, "density_g_per_cm3": 8.46, "volume_Å3_per_atom": 19.29, "magnetic_order_without_4f_moments": "antiferromagnetic", "kind_of_order_is_decided_in_this_method": true, "net_moment_without_4f_moments_μB_per_formula_unit": 0.0, "dimensions_of_bonding": 3, "is_polar": false, "nearest_neighbours_Å": {"Mn–Ge": 2.6, "Er–Ge": 2.95}, "neighbours": {"Er": "5 Ge (2 at 2.95, 2 at 2.97 and 1 at 2.98 Å), 6 Mn at 3.14 to 3.32 Å and 4 Er (2 at 3.60 and 2 at 3.65 Å)", "Mn": "4 Ge (2 at 2.60, 1 at 2.62 and 1 at 2.73 Å), 2 Mn at 3.02 Å and 6 Er at 3.14 to 3.32 Å", "Ge": "4 Mn (2 at 2.60, 1 at 2.62 and 1 at 2.73 Å) and 5 Er (2 at 2.95, 2 at 2.97 and 1 at 2.98 Å)"}, "lowest_mixture_of_other_formulas": [{"formula": "Er2MnGe2", "space_group": "C2/m", "share_of_atoms": 0.833, "formation_energy_eV_per_atom": -0.824, "structure_is_by_analogy": true}, {"formula": "Mn", "share_of_atoms": 0.167}], "energy_above_that_mixture_meV_per_atom": -23}, "measured": ["Measured at an unlisted temperature: a = 6.979 Å, b = 4.079 Å and c = 8.091 Å (Klosek et al., Journal of Magnetism and Magnetic Materials 256, 69, 2003; COD 1533946). The relaxed volume is 0.5% larger. In the measured cell, the relaxed fractional coordinates put every atom within 0.05 Å of its measured place.", "Measured: volume 19.19 Å³/atom (diffraction)."], "notes_on_the_results": {"notes": ["The formation energy is relative to hcp Er (taken without spin, though weak 5d moments would lower it by about 20 meV per atom), antiferromagnetic δ-Mn (lower in r²SCAN than its usual form) and diamond Ge.", "The relaxed crystal is itself among the listed phases, one from the Materials Project, and the Materials Project or the COD lists a sample in its space group."]}, "run_times": {"relaxation_and_ground_state": ["The learned potential PET-OMat, first guess at the structure, which DFT may not use (12 atoms): 8 s on 4 vCPUs (Intel Xeon).", "Our DFT code, r²SCAN single point (12 atoms, 54 k-points, spin-polarised): 25 s on 4 vCPUs (AMD EPYC).", "Our DFT code, r²SCAN single point, 17 runs (spin-polarised): from 11 s (12 atoms, 200 k-points, light settings) to 54 s (12 atoms, 360 k-points) on 16 vCPUs (AMD EPYC), summing to 6.6 min.", "Our DFT code, r²SCAN relaxation, 5 runs (spin-polarised, 6 steps): from 36 s to 90 s (both of those: 12 atoms, 168 k-points) on 16 vCPUs (AMD EPYC), summing to 4.3 min.", "Our DFT code, r²SCAN single point with band energies (12 atoms, 360 k-points, bands at 184 k-points, spin-polarised): 78 s on 16 vCPUs (AMD EPYC).", "Together these used 3.3 vCPU-hours."]}}